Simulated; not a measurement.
{"fragment": "SiH2I2", "formula": "SiH2I2", "covered_by": "I*, 7 in the cell, or 5.6 a nm²", "face": "tetragonal WSi₂(112)", "about": "Part of a network of reactions for the thermal atomic layer deposition of WSi2 on itself. The slab was cut from the crystal at rev-vdW-DF2's lattice (a = 3.226, c = 7.858 Å), and is 8.4 Å thick, with its lowest 57% of atoms held and Si outermost. In rev-vdW-DF2 it had the lowest surface energy of 19 endings of 9 low-index faces that aren't polar, each in its smallest cell, at chemical potentials midway between those of the film's equilibria with its two neighbouring solids. In rev-vdW-DF2's tests of this slab with Cl, CO and an adatom, a finer k-mesh than the energies' moved an energy of adsorption by up to 0.005 eV (0.3%), a wider cell (where the site was the same) by 0.04 eV (2.4%), and more held layers by 0.09 eV (5.5%), where the percentages are of those energies' mean size. Its outer atoms shift off their symmetric places, in patterns that lie within 0.02 eV a cell of one another. The film is taken to be this form of the crystal, though it may grow in another, or be amorphous.", "method": "Plane-wave PAW DFT in our DFT code. rev-vdW-DF2 made the structures and vibrations, from starts that learned potentials proposed, and r²SCAN+rVV10, optB88-vdW and RPBE are single points on those structures. optB88-vdW is close kin to rev-vdW-DF2, so their agreement shows little. RPBE has no dispersion, so it binds large fragments too weakly, to the slab and to each other. A star marks what is adsorbed. Energies are electronic, with no zero-point energy unless they say so. PET-MAD ran with D3 dispersion. The slab is W24Si60, with its lowest 48 atoms held, in a cell of 1.24 nm² by 27.5 Å, with a dipole correction. Its k-mesh is 2×2 shifted for structures and 3×3 for energies, which are extrapolated from a Gaussian smearing of 0.2 eV. Each energy had a search for lower electronic states. rev-vdW-DF2's also tested for a magnet, and the other methods have spin only where it found one. In a bond or a structure the slab's atoms are marked (s) and the layer's (l), and z is from the slab's highest atom under the layer alone. Atoms count as bonded within 1.22 times the sum of their covalent radii plus 0.1 Å, and hollows of different stacking aren't told apart. Wavenumbers are with the slab held still, so by the reduced mass the stretch of a bond to one of its atoms is too low, by up to about half where that atom is much the lighter. The layer is held still too, so the stretch of a heavy atom's bond to one of its light atoms can be several times too low. The layer's copies are spectators, and whatever the equation names is added to them. Every structure has that same count, which stay whole on the slab but are arranged anew, and its energy is taken against the layer alone, as its own search arranged it, which needn't be the lowest way. What is added can squeeze the spectators into the rest of a small cell, which can cost more than on a wide face at this coverage. Only a metal atom that is added, bare or in a complex, may bond to spectators, and not if one of its ligands is their like. Any other bond to one counts as another species, and so as another step. Whether such a layer would form, or last at a process's temperature, isn't tested here.", "the_layer_alone_in_rev-vdW-DF2": {"copies_by_their_bonds": {"I to 1 Si": 6, "I to 2 Si and 1 W": 1}, "it_rebuilds_the_face": "It moves atoms of the slab by up to about 1.4 Å."}, "known_errors": ["Against 9 binding energies of H, O and small molecules on Ru, Rh and Ir, derived from measurements, the mean absolute error was 0.33 eV (29% of the mean size) in rev-vdW-DF2, 0.49 (43%) in r²SCAN+rVV10, 0.33 (29%) in optB88-vdW and 0.29 (25%) in RPBE. In rev-vdW-DF2, all of them were too strong. RPBE's error is mostly that of NH₃ and two alkanes, which it binds too weakly or not at all. In rev-vdW-DF2, 7 differences between them of over 0.2 eV (0.61 on average) were 25% off, and 100% had the right sign. So rev-vdW-DF2 missed our pass mark (0.2 eV and 25%, with differences under 50% off and 85% right in sign). Trends between faces are barely tested. No measured case had a halogen, a precursor or a large ligand, or was on Mo or a compound.", "That check is of clean faces. Among spectators only two values were checked, water's binding among O on Ru and CO's barrier to burning among O on Rh (with 0.44 of a layer, against the measured 0.5), and the mean absolute error was 0.18 eV (20% of the mean size) in rev-vdW-DF2, 0.33 (37%) in r²SCAN+rVV10, 0.18 (21%) in optB88-vdW and 0.27 (30%) in RPBE. These are too few for a pass.", "A lower arrangement may exist. A fragment that is no step's reactant has seldom had such a start.", "Of 161 random states and tops on covered faces, a search twice as long from another seed found one lower by over 0.1 eV for 29 (18%), by 1.12 eV at most, and only a higher one for 25. It found one for 1 of the 2 that had none.", "In 14 random cases with no spin in the narrower cells, VASP's r²SCAN+rVV10 gave the saddles' heights over their two ends within 0.008 eV of this program's on average (1.0% of their mean size), and 0.04 eV at worst."], "search": "The learned potential PET-MAD relaxed 112 starts, and then 64 changes to the lowest. The starts brought the free molecule down onto the layer or into a hole in it, or took its poses from the clean face, so a lower form may lie behind a barrier. Some were set aside, as one of the slab's atoms left its site (7 starts); two spectators came within bonding distance (1 start). Another learned potential relaxed the lowest again. DFT relaxed 5 of the proposed structures.", "reaction": "SiH2I2(g) → SiH2I2*", "its_energy_eV": {"covered": {"rev-vdW-DF2": -0.5, "r²SCAN+rVV10": -0.55, "optB88-vdW": -0.64, "RPBE": 0.26, "range": "0.90 eV, 185% of their mean size (0.14 eV without RPBE)", "signs": "differ, but only by RPBE's"}, "clean": {"rev-vdW-DF2": -0.63, "r²SCAN+rVV10": -0.66, "optB88-vdW": -0.7, "RPBE": 0.18}}, "rise_from_the_clean_face_eV": {"rev-vdW-DF2": 0.13, "r²SCAN+rVV10": 0.11, "optB88-vdW": 0.06, "RPBE": 0.08, "range": "0.07 eV, of values near zero (0.07 eV without RPBE)", "signs": "agree"}, "in_rev-vdW-DF2": {"bonded": "it lies clear of the slab", "bonded_on_the_clean_face": "no bond to the slab", "bonds_to_the_slab_Å": "none, and the nearest contact is 4.10 Å", "own_bonds_Å": {"I1–Si2": 2.46, "Si2–H3": 1.49, "Si2–H4": 1.49, "Si2–I5": 2.47}, "bader_charge_e": 0.0, "bader_charges_e": {"I1": -0.51, "Si2": 2.27, "H3": -0.62, "H4": -0.62, "I5": -0.51}, "work_function_eV": {"the_layer_alone": 5.13, "with_it": 5.23}, "wavenumbers_cm-1": "12 19 22 28 34 81 103 307 365 504 640 742 861 2165 2198", "to_the_nearest_spectators_Å": ["Si2–I(l) 3.87", "I5–I(l) 3.90", "I1–I(l) 4.08"], "structure_Å": "I1 0.00 0.00 5.61; Si2 -2.00 0.68 4.36; H3 -1.72 0.60 2.90; H4 -2.38 2.04 4.81; I5 -3.88 -0.84 4.88; I(l) -4.63 2.67 2.33; I(l) -4.45 -1.06 1.03; I(l) 2.15 0.76 2.23"}, "notes_on_the_results": {"doubts": ["SiH2I2*, with the layer, moves an atom of the slab by about 1.39 Å, so it doesn't simply lie on the face as that was cut."]}, "run_times": ["a search for a fragment's layers with the learned potential PET-MAD (102 atoms): 2,948 s on 16 vCPUs (AMD EPYC).", "anneals by molecular dynamics, and relaxations with a learned potential, and not DFT (91 atoms): 115 s on one shared H100.", "relaxations with a learned potential, and not DFT, 2 runs (91 to 96 atoms): 1 s each on one shared H100.", "rev-vdW-DF2 relaxation of a slab in our DFT code, 9 runs (91 to 96 atoms): 81 to 153 s each on 16 vCPUs (AMD EPYC, Intel Xeon).", "rev-vdW-DF2 single point on a slab in our DFT code, with a search for lower electronic states, 4 runs (91 to 96 atoms): 22 to 592 s each on 16 vCPUs (AMD EPYC, Intel Xeon).", "a search for a fragment's poses with the learned potential PET-MAD (89 atoms): 413 s on 16 vCPUs (AMD EPYC).", "a search for a fragment's poses among spectators with the learned potential PET-MAD (96 atoms): 686 s on 16 vCPUs (Intel Xeon).", "r²SCAN+rVV10 single point on a slab in our DFT code, with a search for lower electronic states, 2 runs (91 to 96 atoms): 123 to 162 s each on 16 vCPUs (AMD EPYC).", "optB88-vdW single point on a slab in our DFT code, with a search for lower electronic states, 2 runs (91 to 96 atoms): 47 to 58 s each on 16 vCPUs (AMD EPYC, Intel Xeon).", "RPBE single point on a slab in our DFT code, with a search for lower electronic states, 2 runs (91 to 96 atoms): 47 to 75 s each on 16 vCPUs (AMD EPYC, Intel Xeon).", "rev-vdW-DF2 force constants of an adsorbate by finite differences in our DFT code (96 atoms): 434 s on 16 vCPUs (AMD EPYC)."]}